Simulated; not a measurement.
{"formula": "Rb2CuRhBr6", "space_group": "P-3m1", "property": "relaxed structure and formation energy", "method": {"name": "r²SCAN+rVV10", "program": "dft"}, "notes": ["A learned potential took the relaxation's first steps, and DFT finished it. No distortion of lower symmetry was looked for, except any that an order of spins or orbitals brings, so the crystal may be unstable against one.", "The hull is built from a list of measured and predicted phases of these elements, in the same method. Most of those were relaxed by a learned potential and then loosely by DFT, which in a few left the potential's cell as it was.", "In our tests the cohesive energies of 22 transition metals missed by 0.4 eV per atom on average, and a compound carries its elements' errors in proportion.", "The formation energy is relative to bcc Rb, fcc Cu, fcc Rh and solid Br₂.", "Our list of phases has no other structure of this formula, so none was compared.", "r²SCAN binds monovalent Cu in halides too weakly against divalent Cu and the metal, by 0.3 to 0.5 eV for each Cu atom in our tests against measurement. So it makes the real CuCl, CuBr and CuI unstable, and halides with less Cu too stable.", "r²SCAN+rVV10 puts Cu's and Ag's filled d levels too high, so such a compound's gap is typically 1 to 2 eV too narrow, and can close."], "caution": "Some of these results are doubtful; see the notes after them.", "structure": {"cell": {"a": 7.255, "c": 6.175}, "sites": [["Rb", "2d", "1/3", "2/3", 0.2602], ["Cu", "1a", 0, 0, 0], ["Rh", "1b", 0, 0, 0.5], ["Br", "6i", 0.1634, 0.8366, 0.7349]], "relaxed_in": "r²SCAN+rVV10", "before_relaxation": {"source": "a calculated one, made by putting other elements into a structure from the Materials Project or the Crystallography Open Database and relaxing it with the learned potential PET-OMat", "space_group": "P-3m1", "cell": {"a": 7.492, "c": 6.402}, "sites": [["Rb", "2d", "1/3", "2/3", 0.2852], ["Cu", "1a", 0, 0, 0], ["Rh", "1b", 0, 0, 0.5], ["Br", "6i", 0.1578, 0.8422, 0.7308]]}}, "values": {"formation_energy_eV_per_atom": -1.094, "energy_above_hull_meV_per_atom": 19, "cohesive_energy_eV_per_atom": 3.15, "band_gap_eV": 0.48, "gap_is_direct": true, "least_direct_gap_eV": 0.48, "density_g_per_cm3": 4.82, "volume_Å3_per_atom": 28.15, "magnetic_order": "none", "dimensions_of_bonding": 3, "is_polar": false, "nearest_neighbours_Å": {"Rh–Br": 2.51, "Cu–Br": 2.63, "Rb–Br": 3.63}, "neighbours": {"Rb": "12 Br (9 at 3.63 and 3 at 3.88 Å) [RbBr₁₂ anticuboctahedron]", "Cu": "6 Br at 2.63 Å [CuBr₆ octahedron, angles 85 to 95°]", "Rh": "6 Br at 2.51 Å [RhBr₆ octahedron]", "Br": "1 Rh at 2.51 Å, 1 Cu at 2.63 Å (Rh–Br–Cu 74°) and 4 Rb (3 at 3.63 and 1 at 3.88 Å)"}, "shortest_distances_of_other_pairs_Å": {"Cu–Rh": 3.09}, "lowest_mixture_of_other_formulas": [{"formula": "Rb3Rh2Br9", "space_group": "P6_3/mmc", "share_of_atoms": 0.7, "formation_energy_eV_per_atom": -1.204, "structure_is_by_analogy": true}, {"formula": "Rb2CuBr3", "space_group": "Pnma", "share_of_atoms": 0.15, "formation_energy_eV_per_atom": -1.446, "structure_is_from": "the Materials Project"}, {"formula": "Cu3Br4", "space_group": "P-43m", "share_of_atoms": 0.131, "formation_energy_eV_per_atom": -0.405, "structure_is_from": "OQMD"}, {"formula": "Cu", "share_of_atoms": 0.019}], "energy_above_that_mixture_meV_per_atom": 19}, "notes_on_the_results": {"notes": ["With a gap as narrow as this crystal's, r²SCAN+rVV10 can put the wrong valley lowest, as it does in Ge.", "Through its 6 Br, Cu shares faces with 2 Rh. Through its 6 Br, Rh shares faces with 2 Cu. That count leaves out Rb.", "No moments survive from a start with parallel spins.", "The band gap is direct, at L. The valence bands are as high at A, to within 0.01 eV."], "on_the_method": {"known_error": "On compounds with a large volume per atom in our tests, it missed measured formation enthalpies by 0.06 eV per atom and volumes by 1.7% on average. Its competing phases and elements may have used any of our builds. Put on one zero, their energies agreed within 0.13 meV per atom in nine of ten, but about one magnetic run in fifty ended in another state."}}, "run_times": {"relaxation_and_ground_state": ["r²SCAN+rVV10 single point, 3 runs (10 atoms): from 7 s (150 k-points) to 9 s (6×6×6 k-mesh) on 4 vCPUs (AMD EPYC), summing to 25 s.", "r²SCAN+rVV10 relaxation (10 atoms, 80 k-points, 6 steps): 6 s on 16 vCPUs (AMD EPYC).", "r²SCAN+rVV10 single point with band energies (10 atoms, 5×5×5 k-mesh, bands at 75 k-points): 4 s on 16 vCPUs (AMD EPYC).", "r²SCAN+rVV10 single point with band energies, 2 runs (10 atoms, 5×5×5 k-mesh): 7 s (bands at 11 k-points) and 10 s (bands at 32 k-points) on 4 vCPUs (AMD EPYC).", "Together these used 5.5 vCPU-minutes."]}}